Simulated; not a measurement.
{"defect": "a vacancy of Ge", "place": "6.1 Å into the Si₀.₇₅Ge₀.₂₅ from interface 2, strained Si₀.₇₅Ge₀.₂₅(001) under SiO₂", "stack": "SiO₂ on strained Si₀.₇₅Ge₀.₂₅(001)", "series": ["the Ge vacancy in a stack of SiO₂ on strained Si₀.₇₅Ge₀.₂₅(001), by its depth at interface 2, strained Si₀.₇₅Ge₀.₂₅(001) under SiO₂"], "model": "The clean cell has 208 atoms and is 10.9 × 10.9 Å in the plane. It repeats 18 Å of Si₀.₇₅Ge₀.₂₅ and 12 Å of amorphous SiO₂, with no vacuum. In the plane the Si₀.₇₅Ge₀.₂₅ has r²SCAN's lattice constant of Si (a = 5.444 Å). The alloy is ordered, but its atoms that bond to the film's anions are all Si, and so are those that bear H. Its band edges are those of a 16-atom cell of another order, which in r²SCAN lay within 0.06 eV (about 10% of the gap) of the mean of six random 64-atom ones. The film is one small, fully bonded network of about 2.2 g/cm³, which stands in for the glass. The channel's atoms with one, two and three bonds to O number 2, 5 and 2 at interface 1, and 2, 5 and 0 at interface 2. The cell has the bonds of a model of SiO₂ on Si(001). That is one of 48 networks that were annealed by switching bonds under a model of springs, with six H atoms on chosen sorts of site. The learned potential PET-MAD relaxed the lowest, and r²SCAN chose among eight for a low energy, a clean gap, a small field in the channel and a usual density. The cell was aged until 47 anneals and pushes with PET-MAD proposed nothing that r²SCAN put 0.01 eV lower. r²SCAN then relaxed its atoms and its period. A real interface has many local structures, and this is only one. The disorder of so small a cell leaves a built-in field of about 0.5 V/nm in the film, in HSE06, which shifts its levels with depth. The alloy's order has two planes of pure Si and two of half Ge in turn, which a trend with depth will follow. The three planes beside interface 2 have no Ge.", "method": "Plane-wave PAW DFT in our DFT code, with waves that fade out about a cutoff of 510 eV and end at 561, the one k-point (¼, ¼, ¼) and 0.01 eV of Gaussian smearing. The meta-GGA r²SCAN and the screened hybrid HSE06 each relaxed all the atoms, at a fixed lattice. The learned potential PET-MAD, which knows no charge, relaxed 64 starts near this site and proposed 23 forms. Rough neutral single points, and then the relaxed states' orbitals, suggested which charges could be stable with the Fermi level between about -0.2 and 1.2 eV on HSE06's scale below. No charge past ±4 was tried, nor past ±2 in a cell that differs from the clean one only by an O atom or an added H. r²SCAN relaxed the likeliest forms, and some that were built by rule, with the charge +4, +3, +2, +1, 0, −1, −2, −3 or −4. In each charge that it held, it also relaxed any new form among the lowest two that another learned potential found from those forms and 32 or more distortions. That search had two rounds, whose starts and forms are counted together, repeats included. The second had more and other distortions, and handed up to twice as many forms to r²SCAN. HSE06 relaxed the lowest of them and further starts, with the charge +2, +1, 0, −1, −2 or −3. Each charge's lowest state was then solved again, in every functional, with a free spin and a search for lower electronic states. A charge counts only if it stays at the defect. Its periodic images are removed by this study's own solution of Komsa and Pasquarello's model, with a Gaussian charge and a fitted dipole between layers of calculated permittivity, lined up at the far atoms. As a check, HSE06 relaxed each state again in a cell of twice the area, without that search. A layer's band edges are calculated apart, in the same functional on a k-mesh, and lined up by the potential at its inner atoms. They are the bulk material's, and lack a thin layer's confinement, though a monolayer's are those of the lone sheet. A crystal's have r²SCAN's shift from spin–orbit coupling, which nothing else has, and a glass's lie in the tails of its bands. No energy has vibrations or temperature.", "known_errors": "Against 10 measured levels of dangling bonds at Si and SiC under SiO₂, HSE06 was 0.58 eV off on average (28% of the gap). That failed our check, as it did no better between like cases than predicting no change. On Si its +1/0 levels were on average 0.31 eV too low (28%), and its 0/−1 levels 0.13 eV too high (12%). On SiC those of a C adatom over a second-layer C, which may not be the measured centre, were 2.01 eV too high (62%). Against 46 measured levels of main-group defects in bulk crystals, placed in the middle of such stacks' channels, HSE06 gave a value for 43, and was 0.13 eV off on average (7% of the gap). That missed our marks, but beat predicting no change between like cases. Against 24 measured levels of transition metals placed likewise, HSE06 was 0.18 eV off on average (13% of the gap). That passed our check. Against 9 measured levels in insulators, which are less surely assigned, HSE06 gave a value for 7, and was 0.54 eV off on average (8% of the insulator's calculated gap), mostly too low. That missed our marks, but beat predicting no change between like cases. Against 36 measured valence offsets at insulators, HSE06 was 0.73 eV off on average (36% of their size), mostly too low. That missed our marks, but beat predicting no change between like cases. HSE06's isotropic hyperfine couplings were a median of 22% from 9 measured ones. That missed our marks, but beat predicting no change between like cases. A 4×4 k-mesh moved r²SCAN's formation energies of seven defects by up to 0.03 eV (about 1%) in a stack on Si that is 12 Å wide, and a Si vacancy's by 0.18 eV (about 5%) in one of 11 Å. The search for forms had one round unless the method says two, and it can miss a lower one, above all in a glass. After one round, a harder search put some charge over 0.1 eV lower in r²SCAN in 18 of 70 random defects, by 0.55 eV on average (19% of those formation energies) and up to 1.3. After two, a third round did so in 8 of 50 others, by 0.47 eV on average (23% of those formation energies) and up to 1.0. A state with fewer than two unpaired electrons had our DFT code's light search for lower electronic states, and its standard one lowered none of 180 such states. In 139 defects, VASP's r²SCAN levels on the same structures differed by 0.02 eV on average (0.8% of the first layer's HSE06 gap).", "notes": ["In r²SCAN charge +2 lies 0.14 eV lower, by its relaxation alone, once the defect has moved to a site nearby, which isn't counted here.", "In r²SCAN charge +1 lies 0.16 eV lower, by its relaxation alone, once the defect has moved to a site nearby, which isn't counted here.", "In r²SCAN charge 0 lies 0.16 eV lower, by its relaxation alone, once the defect has moved to a site nearby, which isn't counted here.", "In r²SCAN charge −1 lies 0.20 eV lower, by its relaxation alone, once the defect has moved to a site nearby, which isn't counted here.", "In r²SCAN charge −2 lies 0.35 eV lower, by its relaxation alone, once the defect has moved to a site nearby, which isn't counted here.", "In r²SCAN charge −3 lies 0.11 eV lower, by its relaxation alone, once the defect has moved to a site nearby, which isn't counted here.", "A cell of twice the area moves HSE06's energy of charge −1 by +0.16 eV and −2 by +0.18 eV, so the values aren't converged to better than that.", "At a level outside the gap of Si₀.₇₅Ge₀.₂₅, one of the two charges would in time give its carrier to those bands. It stays at the defect here, since this thin cell's gap is wider or its own atoms hold it."], "conventions": "Edges, levels and orbitals count from each functional's own valence edge of Si₀.₇₅Ge₀.₂₅, where that layer comes nearest to the defect. A formation energy has the Fermi level there, and exchanges atoms with Ge. A solid element has its r²SCAN structure, a dense k-mesh, and no spin unless it's Cr, Mn, Fe, Co or Ni. Atoms keep their numbers in the clean stack. The near atoms' places count from the defect's centre, with z across the layers. Each is at its periodic image nearest that, so a bond may cross the cell's edge. An IAO charge is an atom's charge in our DFT code's intrinsic atomic orbitals. A distortion includes any shift of whole layers against each other, which so small a cell can exaggerate.", "the_site_in_the_clean_stack_in_HSE06": {"atoms": [{"atom": "Ge39", "bonds_angstrom": ["Si 2.389", "Si 2.389", "Si 2.392", "Ge 2.427"], "bond_angles_degrees": [107.9, 108.5, 108.7, 109.7, 110.8, 111.1], "iao_charge": -0.07}], "distances_between_its_neighbours_angstrom": [3.89, 3.91, 3.91, 3.92, 3.94, 3.94]}, "band_edges_eV": {"HSE06": {"Si₀.₇₅Ge₀.₂₅": {"valence": 0.0, "conduction": 0.91}, "amorphous SiO₂": {"valence": -4.41, "conduction": 3.06}}, "HISS": {"Si₀.₇₅Ge₀.₂₅": {"valence": 0.0, "conduction": 1.17}, "amorphous SiO₂": {"valence": -4.93, "conduction": 3.61}}, "TASK": {"Si₀.₇₅Ge₀.₂₅": {"valence": 0.0, "conduction": 0.84}, "amorphous SiO₂": {"valence": -4.16, "conduction": 4.34}}, "r²SCAN": {"Si₀.₇₅Ge₀.₂₅": {"valence": 0.0, "conduction": 0.57}, "amorphous SiO₂": {"valence": -3.79, "conduction": 2.57}}, "G₀W₀ from HSE06, in the bulk crystal, on HSE06's scale, with no like correction to the defect's levels": {"known_error": "G₀W₀'s edges aren't shown to be better than the hybrids'. It has no vertex terms or vibrations, its gap of Si is 1.41 eV, or 26% over the 1.12 measured at room temperature, and a start from r²SCAN made seven crystals' gaps 6 to 15% narrower.", "Si₀.₇₅Ge₀.₂₅": {"valence": -0.55, "conduction": 0.63}}}, "lowest held charges as the Fermi level rises through the gap of Si₀.₇₅Ge₀.₂₅": {"HSE06": ["0", "−1", "−2"], "HISS": ["+1", "0", "−1", "−2"], "TASK": ["0", "−1", "−2"], "r²SCAN": ["0", "−1"]}, "charge_transition_levels": [{"charges": "+1/0", "eV": {"HSE06": -0.01, "HISS": 0.28, "TASK": -0.22, "r²SCAN": -0.16}, "against Si₀.₇₅Ge₀.₂₅": {"under the valence edge": ["HSE06", "TASK", "r²SCAN"], "in the gap": ["HISS"]}, "in_HSE06": {"both_charges_can_be_the_lowest": true, "from the edges of Si₀.₇₅Ge₀.₂₅, eV": {"over_valence": -0.01, "under_conduction": 0.93}, "from the edges of amorphous SiO₂, eV": {"over_valence": 4.4, "under_conduction": 3.08}, "at the fixed atoms of charge +1": {"vertical_level_eV": 0.12, "relaxation_energy_eV": 0.14}, "at the fixed atoms of charge 0": {"vertical_level_eV": -0.33, "relaxation_energy_eV": 0.32}, "eV in a cell of twice the area": -0.09}}, {"charges": "0/−1", "eV": {"HSE06": 0.45, "HISS": 0.66, "TASK": 0.31, "r²SCAN": 0.23}, "against Si₀.₇₅Ge₀.₂₅": {"in the gap": ["HSE06", "HISS", "TASK", "r²SCAN"]}, "in_HSE06": {"both_charges_can_be_the_lowest": true, "mass_weighted_distortion_angstrom_root_u": 2.8, "from the edges of Si₀.₇₅Ge₀.₂₅, eV": {"over_valence": 0.45, "under_conduction": 0.46}, "from the edges of amorphous SiO₂, eV": {"over_valence": 4.86, "under_conduction": 2.61}, "at the fixed atoms of charge 0": {"vertical_level_eV": 0.63, "relaxation_energy_eV": 0.18}, "at the fixed atoms of charge −1": {"vertical_level_eV": 0.26, "relaxation_energy_eV": 0.2}, "eV in a cell of twice the area": 0.56}}, {"charges": "−1/−2", "eV": {"HSE06": 0.75, "HISS": 1.06, "TASK": 0.57, "r²SCAN": 0.6}, "against Si₀.₇₅Ge₀.₂₅": {"in the gap": ["HSE06", "HISS", "TASK"], "over the conduction edge": ["r²SCAN"]}, "in_HSE06": {"both_charges_can_be_the_lowest": true, "mass_weighted_distortion_angstrom_root_u": 8.2, "note": "The two charges differ in their bonds, so the distortion and any relaxation energy include that rebonding, which may have a barrier.", "from the edges of Si₀.₇₅Ge₀.₂₅, eV": {"over_valence": 0.75, "under_conduction": 0.17}, "from the edges of amorphous SiO₂, eV": {"over_valence": 5.16, "under_conduction": 2.31}, "at the fixed atoms of charge −1": {"vertical_level_eV": 1.05, "relaxation_energy_eV": 0.3}, "at the fixed atoms of charge −2": {"vertical_level_eV": 0.47, "relaxation_energy_eV": 0.28}, "eV in a cell of twice the area": 0.76}}], "U = E(q+1) + E(q−1) − 2E(q), in eV, by q": {"+1": {"r²SCAN": 0.37}, "0": {"HSE06": 0.47, "HISS": 0.38, "TASK": 0.54, "r²SCAN": 0.39}, "−1": {"HSE06": 0.29, "HISS": 0.4, "TASK": 0.26, "r²SCAN": 0.37}, "−2": {"r²SCAN": 0.51}}, "charge_states": [{"charge": "+1", "formation_energy_eV": {"HSE06": 3.86, "HISS": 4.18, "r²SCAN": 3.8}, "in_HSE06": {"net_spin_moment_mu_B": 1, "atoms": [{"atom": "Si32", "bonds_angstrom": {"Si40": 2.339, "Si24": 2.355, "Si23": 2.365}, "bond_angles_degrees": [109.7, 111.2, 113.6], "iao_charge": -0.05, "iao_charge_in_the_clean_stack": 0.02}, {"atom": "Si47", "bonds_angstrom": {"Si52": 2.367, "Si36": 2.381, "Si55": 2.448}, "bond_angles_degrees": [101.7, 103.4, 108.9], "iao_charge": 0.02, "iao_charge_in_the_clean_stack": 0.02}, {"atom": "Si48", "bonds_angstrom": {"Si56": 2.322, "Si38": 2.327, "Si53": 2.329}, "bond_angles_degrees": [113.1, 113.6, 115.4], "iao_charge": 0.12, "iao_charge_in_the_clean_stack": 0.02}, {"atom": "Ge31", "bonds_angstrom": {"Si34": 2.419, "Si20": 2.473, "Si21": 2.502}, "bond_angles_degrees": [95.8, 101.1, 105.8], "iao_charge": -0.11, "iao_charge_in_the_clean_stack": -0.06}], "distances_across_the_defect_angstrom": {"Si47–Ge31": 3.02, "Si32–Ge31": 3.62, "Si48–Ge31": 3.75, "Si32–Si47": 3.8, "Si47–Si48": 3.92, "Si32–Si48": 4.12}, "largest_move_of_a_host_atom_angstrom": {"within 5 Å": 0.52, "beyond": 0.19}, "hirshfeld_spins": {"Si32": 0.46}, "hyperfine_couplings_MHz": [{"atom": "Si32", "isotope": "Si-29", "isotropic": -275.3, "principal_values": [-392.2, -216.9, -216.7]}, {"atom": "Ge31", "isotope": "Ge-73", "isotropic": -56.0, "principal_values": [-60.1, -54.7, -53.2]}, {"atom": "Ge25", "isotope": "Ge-73", "isotropic": -22.9, "principal_values": [-26.5, -21.4, -20.6]}, {"atom": "Si40", "isotope": "Si-29", "isotropic": -7.4, "principal_values": [-11.3, -7.0, -4.0]}], "localised_orbitals": [{"eV": -0.58, "spin": "up", "filling": 1.0, "share_on_the_near_atoms": 0.51, "largest_shares": {"Si32": 0.23, "Ge31": 0.06, "Si34": 0.04, "Ge25": 0.04}}, {"eV": 0.14, "spin": "down", "filling": 0.0, "share_on_the_near_atoms": 0.61, "largest_shares": {"Si48": 0.24, "Ge31": 0.1, "Si20": 0.05}}, {"eV": 0.19, "spin": "up", "filling": 0.0, "share_on_the_near_atoms": 0.61, "largest_shares": {"Si48": 0.26, "Ge31": 0.09, "Si20": 0.04}}, {"eV": 0.49, "spin": "up", "filling": 0.0, "share_on_the_near_atoms": 0.63, "largest_shares": {"Si47": 0.21, "Si48": 0.1, "Ge31": 0.09, "Si21": 0.06}}], "included_correction_for_periodic_images_eV": 0.02, "near_atoms_angstrom": {"Ge31": [-1.3, -1.06, -1.02], "Si47": [-1.42, 1.07, 1.12], "Si32": [1.37, 1.34, -1.45], "Si48": [1.45, -1.57, 1.47], "Si21": [0.05, -2.49, -2.56], "Si55": [-0.06, 2.51, 2.57], "Si40": [2.66, 2.62, 0.02], "Si56": [2.7, -0.04, 2.7], "Si36": [-2.79, 2.62, -0.06], "Si23": [-0.09, 2.71, -2.71], "Si34": [-2.72, -2.71, 0.04], "Si52": [-2.75, -0.07, 2.71], "Si20": [-2.68, -0.02, -2.79], "Si24": [2.78, -0.01, -2.76], "Si38": [2.74, -2.8, -0.02], "Si53": [-0.04, -2.81, 2.75], "Si46": [1.32, 3.99, 1.37]}}, "change of HSE06's formation energy in a cell of twice the area, eV": 0.13, "higher_forms_without_the_electronic_search": {"r²SCAN": [{"eV_higher": 0.07, "net_spin_moment_mu_B": 1}]}}, {"charge": "0", "formation_energy_eV": {"HSE06": 3.85, "HISS": 4.46, "r²SCAN": 3.64}, "in_HSE06": {"net_spin_moment_mu_B": 0, "atoms": [{"atom": "Si32", "bonds_angstrom": {"Si23": 2.383, "Si24": 2.396, "Si40": 2.527}, "bond_angles_degrees": [99.8, 101.6, 112.0], "iao_charge": 0.03, "iao_charge_in_the_clean_stack": 0.02}, {"atom": "Si47", "bonds_angstrom": {"Si52": 2.343, "Si55": 2.346, "Si36": 2.438}, "bond_angles_degrees": [104.2, 105.7, 108.5], "iao_charge": -0.05, "iao_charge_in_the_clean_stack": 0.02}, {"atom": "Si48", "bonds_angstrom": {"Si56": 2.338, "Si53": 2.341, "Si38": 2.431}, "bond_angles_degrees": [103.9, 104.0, 108.5], "iao_charge": -0.06, "iao_charge_in_the_clean_stack": 0.02}, {"atom": "Ge31", "bonds_angstrom": {"Si21": 2.406, "Si20": 2.434, "Si34": 2.59}, "bond_angles_degrees": [98.7, 99.0, 104.3], "iao_charge": -0.08, "iao_charge_in_the_clean_stack": -0.06}], "distances_across_the_defect_angstrom": {"Si32–Ge31": 2.84, "Si47–Si48": 3.42, "Si47–Ge31": 3.55, "Si48–Ge31": 3.56, "Si32–Si48": 3.68, "Si32–Si47": 3.68}, "largest_move_of_a_host_atom_angstrom": {"within 5 Å": 0.58, "beyond": 0.14}, "localised_orbitals": [{"eV": -0.33, "spin": "both", "filling": 1.0, "share_on_the_near_atoms": 0.52, "largest_shares": {"Si48": 0.1, "Si47": 0.1, "Ge31": 0.06, "Si32": 0.05}}, {"eV": 0.59, "spin": "both", "filling": 0.0, "share_on_the_near_atoms": 0.6, "largest_shares": {"Si32": 0.17, "Ge31": 0.14, "Si34": 0.08, "Si40": 0.06}}, {"eV": 0.77, "spin": "both", "filling": 0.0, "share_on_the_near_atoms": 0.65, "largest_shares": {"Si47": 0.2, "Si48": 0.2, "Si36": 0.05, "Si38": 0.05}}], "included_correction_for_periodic_images_eV": 0.0, "near_atoms_angstrom": {"Ge31": [-1.0, -0.99, -1.4], "Si32": [1.01, 1.01, -1.49], "Si47": [-1.24, 1.17, 1.41], "Si48": [1.18, -1.25, 1.4], "Si40": [2.48, 2.45, -0.01], "Si34": [-2.54, -2.55, -0.04], "Si36": [-2.69, 2.55, 0.01], "Si38": [2.61, -2.68, 0.06], "Si21": [0.11, -2.64, -2.76], "Si55": [-0.03, 2.66, 2.75], "Si56": [2.68, -0.05, 2.74], "Si23": [-0.15, 2.66, -2.76], "Si24": [2.7, -0.09, -2.78], "Si53": [0.01, -2.75, 2.76], "Si52": [-2.73, -0.02, 2.78], "Si20": [-2.67, -0.02, -2.89], "Si46": [1.33, 3.99, 1.37]}}, "change of HSE06's formation energy in a cell of twice the area, eV": 0.06, "higher_forms_without_the_electronic_search": {"r²SCAN": [{"eV_higher": 0.05, "net_spin_moment_mu_B": 0}]}}, {"charge": "−1", "formation_energy_eV": {"HSE06": 4.3, "HISS": 5.13, "r²SCAN": 3.87}, "in_HSE06": {"net_spin_moment_mu_B": 1, "atoms": [{"atom": "Si32", "bonds_angstrom": {"Si23": 2.379, "Si24": 2.383, "Si40": 2.428}, "bond_angles_degrees": [102.6, 104.2, 110.2], "iao_charge": -0.08, "iao_charge_in_the_clean_stack": 0.02}, {"atom": "Si47", "bonds_angstrom": {"Si52": 2.359, "Si55": 2.365, "Si36": 2.482}, "bond_angles_degrees": [101.2, 102.5, 106.8], "iao_charge": 0.0, "iao_charge_in_the_clean_stack": 0.02}, {"atom": "Si48", "bonds_angstrom": {"Si56": 2.345, "Si53": 2.357, "Si38": 2.472}, "bond_angles_degrees": [100.8, 101.3, 107.6], "iao_charge": -0.02, "iao_charge_in_the_clean_stack": 0.02}, {"atom": "Ge31", "bonds_angstrom": {"Si21": 2.427, "Si20": 2.439, "Si34": 2.514}, "bond_angles_degrees": [98.0, 99.0, 99.3], "iao_charge": -0.23, "iao_charge_in_the_clean_stack": -0.06}], "distances_across_the_defect_angstrom": {"Si32–Ge31": 3.08, "Si47–Si48": 3.16, "Si47–Ge31": 3.35, "Si48–Ge31": 3.44, "Si32–Si47": 3.59, "Si32–Si48": 3.59}, "largest_move_of_a_host_atom_angstrom": {"within 5 Å": 0.52, "beyond": 0.09}, "hirshfeld_spins": {"Si32": 0.28, "Ge31": 0.12, "Si34": 0.08, "Si40": 0.06}, "hyperfine_couplings_MHz": [{"atom": "Si32", "isotope": "Si-29", "isotropic": -438.1, "principal_values": [-502.1, -407.3, -404.8]}, {"atom": "Ge31", "isotope": "Ge-73", "isotropic": -186.0, "principal_values": [-193.6, -184.1, -180.4]}, {"atom": "Si34", "isotope": "Si-29", "isotropic": -117.7, "principal_values": [-134.0, -111.0, -108.0]}, {"atom": "Si40", "isotope": "Si-29", "isotropic": -66.1, "principal_values": [-74.1, -64.2, -60.1]}], "localised_orbitals": [{"eV": -0.05, "spin": "up", "filling": 1.0, "share_on_the_near_atoms": 0.59, "largest_shares": {"Si32": 0.09, "Si48": 0.09, "Si47": 0.09, "Ge31": 0.08}}, {"eV": 0.08, "spin": "down", "filling": 1.0, "share_on_the_near_atoms": 0.63, "largest_shares": {"Ge31": 0.14, "Si48": 0.09, "Si47": 0.08, "Si32": 0.07}}, {"eV": 0.31, "spin": "up", "filling": 1.0, "share_on_the_near_atoms": 0.63, "largest_shares": {"Si32": 0.17, "Ge31": 0.17, "Si34": 0.07, "Si40": 0.05}}, {"eV": 1.03, "spin": "down", "filling": 0.0, "share_on_the_near_atoms": 0.62, "largest_shares": {"Si32": 0.2, "Ge31": 0.09, "Si34": 0.07, "Si40": 0.05}}, {"eV": 1.11, "spin": "up", "filling": 0.0, "share_on_the_near_atoms": 0.65, "largest_shares": {"Si47": 0.19, "Si48": 0.19, "Si36": 0.06, "Si38": 0.06}}, {"eV": 1.14, "spin": "down", "filling": 0.0, "share_on_the_near_atoms": 0.64, "largest_shares": {"Si48": 0.17, "Si47": 0.17, "Si36": 0.05, "Si38": 0.05}}], "included_correction_for_periodic_images_eV": 0.03, "near_atoms_angstrom": {"Ge31": [-1.09, -1.01, -1.26], "Si47": [-1.15, 1.06, 1.37], "Si48": [1.11, -1.15, 1.38], "Si32": [1.13, 1.12, -1.41], "Si40": [2.55, 2.52, -0.01], "Si36": [-2.65, 2.51, 0.01], "Si38": [2.57, -2.64, 0.06], "Si34": [-2.61, -2.61, -0.06], "Si21": [0.03, -2.61, -2.7], "Si55": [-0.02, 2.63, 2.72], "Si23": [-0.1, 2.66, -2.73], "Si56": [2.68, -0.04, 2.73], "Si53": [0.0, -2.73, 2.74], "Si52": [-2.71, -0.03, 2.75], "Si24": [2.72, -0.04, -2.76], "Si20": [-2.68, -0.09, -2.86], "Si46": [1.34, 4.0, 1.37]}}, "change of HSE06's formation energy in a cell of twice the area, eV": 0.16, "higher_forms_without_the_electronic_search": {"HSE06": [{"eV_higher": 0.08, "net_spin_moment_mu_B": 1, "new_bonds_angstrom": {"Ge31–Si32": 2.6, "Si32–Si47": 2.42, "Si32–Si48": 2.55}, "broken_bonds_angstrom": {"Si23–Si32": 2.73, "Si24–Si32": 3.6, "Si32–Si40": 2.74}}], "r²SCAN": [{"eV_higher": 0.1, "net_spin_moment_mu_B": 1}, {"eV_higher": 0.14, "net_spin_moment_mu_B": 1, "new_bonds_angstrom": {"Ge31–Si32": 2.6, "Si32–Si47": 2.43, "Si32–Si48": 2.55}, "broken_bonds_angstrom": {"Si23–Si32": 2.78, "Si24–Si32": 3.61, "Si32–Si40": 2.76}}]}}, {"charge": "−2", "formation_energy_eV": {"HSE06": 5.05, "HISS": 6.19, "r²SCAN": 4.48}, "in_HSE06": {"net_spin_moment_mu_B": 0, "atoms": [{"atom": "Si32", "bonds_angstrom": {"Si40": 2.365, "Si23": 2.38, "Si24": 2.455}, "bond_angles_degrees": [99.3, 104.6, 109.7], "iao_charge": -0.11, "iao_charge_in_the_clean_stack": 0.02}, {"atom": "Si47", "bonds_angstrom": {"Si55": 2.592, "Si36": 2.622, "Ge31": 2.657}, "bond_angles_degrees": [88.0, 94.6, 177.4], "iao_charge": 0.13, "iao_charge_in_the_clean_stack": 0.02}, {"atom": "Si48", "bonds_angstrom": {"Si56": 2.345, "Si53": 2.351, "Si38": 2.445}, "bond_angles_degrees": [99.4, 99.8, 107.3], "iao_charge": -0.11, "iao_charge_in_the_clean_stack": 0.02}, {"atom": "Ge31", "bonds_angstrom": {"Si34": 2.407, "Si20": 2.425, "Si21": 2.45, "Si47": 2.657}, "bond_angles_degrees": [98.5, 100.8, 106.8, 107.3, 109.7, 131.7], "iao_charge": -0.18, "iao_charge_in_the_clean_stack": -0.06}], "distances_across_the_defect_angstrom": {"Si32–Si47": 2.65, "Si47–Ge31": 2.66, "Si47–Si48": 2.75, "Si32–Ge31": 3.45, "Si48–Ge31": 3.55, "Si32–Si48": 3.6}, "new_bonds_angstrom": {"Ge31–Si47": 2.66}, "largest_move_of_a_host_atom_angstrom": {"within 5 Å": 1.14, "beyond": 0.25}, "localised_orbitals": [{"eV": 0.35, "spin": "both", "filling": 1.0, "share_on_the_near_atoms": 0.59, "largest_shares": {"Ge31": 0.13, "Si55": 0.1, "Si32": 0.09, "Si52": 0.07}}, {"eV": 0.51, "spin": "both", "filling": 1.0, "share_on_the_near_atoms": 0.56, "largest_shares": {"Si48": 0.12, "Si36": 0.09, "Si32": 0.07, "Si52": 0.06}}, {"eV": 1.66, "spin": "both", "filling": 0.0, "share_on_the_near_atoms": 0.46, "largest_shares": {"Si47": 0.09, "Si48": 0.06, "Si55": 0.05, "Si32": 0.04}}], "included_correction_for_periodic_images_eV": 0.13, "near_atoms_angstrom": {"Si47": [-0.73, 0.73, 0.7], "Si32": [1.05, 1.35, -1.16], "Ge31": [-1.39, -1.09, -1.12], "Si48": [1.12, -1.18, 1.39], "Si55": [0.0, 2.44, 2.51], "Si52": [-2.5, -0.01, 2.52], "Si36": [-2.57, 2.45, -0.04], "Si21": [-0.03, -2.52, -2.56], "Si24": [2.59, 0.05, -2.57], "Si38": [2.6, -2.66, 0.12], "Si40": [2.63, 2.64, 0.04], "Si56": [2.72, -0.1, 2.72], "Si23": [-0.12, 2.75, -2.69], "Si34": [-2.75, -2.73, 0.0], "Si53": [0.04, -2.77, 2.75], "Si20": [-2.77, -0.07, -2.83], "Si46": [1.36, 4.03, 1.42]}}, "change of HSE06's formation energy in a cell of twice the area, eV": 0.18, "higher_forms_without_the_electronic_search": {"r²SCAN": [{"eV_higher": 0.07, "net_spin_moment_mu_B": 0}, {"eV_higher": 0.23, "net_spin_moment_mu_B": 0, "new_bonds_angstrom": {"Ge31–Si32": 2.72}, "broken_bonds_angstrom": {"Si24–Si32": 2.73}}]}}], "HSE06's levels beyond that range, without the electronic search, eV": {"+2/+1": -0.43, "−2/−3": 1.41}, "charges_tried_and_not_held": {"r²SCAN": {"+4": "a hole lay in the stack's own filled states, wholly or in part", "+3": "a hole lay in the stack's own filled states, wholly or in part", "−4": "an electron lay in the stack's own empty states, wholly or in part"}}, "agreement_of_the_functionals": {"formation_energies_of_one_sign": "4 of 4"}, "run_times": ["r²SCAN relaxation in our DFT code (208 atoms): 37 s on 16 vCPUs (AMD EPYC).", "search of the defect's forms with the learned potential PET-MAD, 2 runs (207 atoms): 199 to 231 s each on 16 vCPUs (Intel Xeon).", "r²SCAN single point with a search for lower states in our DFT code (208 atoms): 97 s on 16 vCPUs (AMD EPYC).", "r²SCAN rough single points on the proposed forms in our DFT code, 6 runs (207 atoms): 60 to 109 s each on 16 vCPUs (AMD EPYC, AMD EPYC 9755, Intel Xeon).", "r²SCAN relaxation in our DFT code, 66 runs (207 atoms): 11 to 26 s each on one H100.", "relaxations with a learned potential, and not DFT, 12 runs (207 atoms): 3 to 9 s each on one shared H100.", "r²SCAN single point with a search for lower states in our DFT code, 6 runs (207 atoms): 12 to 14 s each on one H100.", "HSE06 relaxation in our DFT code (208 atoms): 221 s on 16 vCPUs (AMD EPYC).", "HSE06 single point with a search for lower states in our DFT code, 11 runs (207 to 208 atoms): 29 to 118 s each on one H100.", "HSE06 relaxation in our DFT code, 12 runs (207 to 415 atoms): 14 to 63 s each on one H100.", "HISS single point with a search for lower states in our DFT code, 4 runs (207 atoms): 44 to 133 s each on one H100.", "HISS single point with a search for lower states in our DFT code (208 atoms): 58 s on one H200.", "TASK single point with a search for lower states in our DFT code, 4 runs (207 atoms): 11 to 14 s each on one H100.", "TASK single point with a search for lower states in our DFT code (208 atoms): 91 s on 16 vCPUs (AMD EPYC).", "HSE06 relaxation in our DFT code (416 atoms): 40 s on one H200."]}